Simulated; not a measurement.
{"formula": "MgTiCrO4", "space_group": "P1", "property": "random alloy", "of": {"alloy": "Mg(Ti1-xCrx)2O4", "x": 0.5}, "method": {"name": "r²SCAN+U (U = 1 eV on Cr and 1.4 eV on Ti) on a special quasirandom cell of 56 atoms, at 0 K and without the entropy of mixing; the gap is HSE06's without spin–orbit coupling, from that cell's highest filled level to its lowest empty one", "program": "The DFT code, and icet 4.0 for the arrangement", "known_error": "In our tests on 44 magnetic insulators of 3d metals, HSE06 missed the measured gap, mostly an edge of absorption, by 0.7 eV on average, and was usually too wide."}, "notes": ["The gap is that of one small arrangement, whose outermost levels may lie on a few atoms, so it can differ in a larger cell.", "HSE06 can hold up the moments of an open d shell, and open a false gap in a compound that is really a metal, or make a real gap far too wide.", "r²SCAN+U can choose the wrong magnetic order for an end member, or give one to a crystal that really has none.", "The distances are means over each shared site's 6 nearest atoms.", "Ti is spread evenly over 4 kinds of site, though real atoms may prefer one.", "The formation energy is relative to hcp Mg, Cr's fitted energy, Ti's fitted energy and O₂'s fitted energy."], "caution": "Some of these results are doubtful; see the notes after them.", "structure": {"cell": {"a": 5.974, "b": 5.978, "c": 5.979, "alpha": 119.99, "beta": 90, "gamma": 119.94}, "sites": [["Mg", "1a", 0, 0, 0], ["Mg", "1a", 0.253, 0.5007, 0.7479], [{"Ti": 0.5, "Cr": 0.5}, "1a", 0.1302, 0.7519, 0.3739], [{"Ti": 0.5, "Cr": 0.5}, "1a", 0.6274, 0.251, 0.8729], [{"Ti": 0.5, "Cr": 0.5}, "1a", 0.6269, 0.7495, 0.3738], [{"Ti": 0.5, "Cr": 0.5}, "1a", 0.6276, 0.2528, 0.3735], ["O", "1a", 0.3836, 0.7641, 0.6085], ["O", "1a", 0.3919, 0.7744, 0.1535], ["O", "1a", 0.3975, 0.2409, 0.6158], ["O", "1a", 0.4066, 0.2757, 0.1365], ["O", "1a", 0.8456, 0.2249, 0.6076], ["O", "1a", 0.8601, 0.2648, 0.1315], ["O", "1a", 0.8668, 0.7317, 0.5946], ["O", "1a", 0.8722, 0.7368, 0.1401]], "relaxed_in": "r²SCAN+U", "starting_structure": "one between the relaxed MgTi2O4 and MgCr2O4, both begun in the structure of MgTi2O4, which is a calculated one from the Materials Project"}, "values": {"band_gap_eV": 2.3, "mixing_energy_meV_per_atom": 9.2, "interaction_parameter_eV_per_shared_site": 0.128, "formation_energy_eV_per_atom": -2.866, "net_spin_moment_μB_per_atom": 0.0, "mean_sizes_of_spin_moments_in_atomic_spheres_μB": {"Cr": 2.42, "Ti": 0.66}, "density_g_per_cm3": 4.13, "volume_Å3_per_atom": 10.8, "volume_above_vegards_law_percent": -0.1, "mean_nearest_neighbour_distances_Å": {"Ti–O": 2.06, "Cr–O": 2.01}}, "ground_state": {"method": "r²SCAN+U", "program": "dft", "energy_above_hull_meV_per_atom": 28}, "notes_on_the_results": {"notes": ["Those differ slightly, which adds to the error of any difference between the runs, and can by itself fail a check.", "Among measured and predicted phases the hull is of MgTiO3 (R-3), MgCr2O4 (Fd-3m), MgTi11O20 (Cm) and Cr, and lies 19 meV per atom below the end members in this structure, from which the mixing energy is taken.", "The cell's spins were started in the antiferromagnetic order that was found for MgCr2O4, with its ions' orbitals filled as in the end members. No other start was tried, so a lower state may exist, and a real alloy's spins may be disordered. The mixing energy is taken from each end member's own lowest state, which for MgTi2O4 is antiferromagnetic.", "A U can give moments to a compound with one d electron that really has none, as it does the metal SrVO₃, and VO₂, whose ions really pair. An end member here has similarly small moments, so the alloy's values may share that doubt.", "The structure is the supercell's average, in MgTi2O4's symmetry, and the atoms lie up to 0.11 Å from its sites. A learned potential took the relaxation's first steps, and DFT finished it.", "Another structure of this formula, one from the Materials Project in space group I-4m2, lies 148 meV per atom above the crystal.", "The lowest calculated mixture of competing phases rests on the fitted energy of Cr, with which that metal's compounds are usually off by 0.1 eV for each of its atoms, and seldom by over 0.3. Alloys and other metal-rich compounds of Cr are left out in r²SCAN+U, and one of them might lower the mixture."]}, "run_times": {"this_property": ["r²SCAN+U single point (14 atoms, 4×4×4 k-mesh, spin-polarised): 35 s on 4 vCPUs (AMD EPYC 9R45).", "r²SCAN+U search for the lowest filling of the orbitals, 3 runs (spin-polarised, light settings): from 44 s (28 atoms, 8 k-points) to 4.5 min (14 atoms, 16 k-points) on 4 vCPUs, summing to 7.4 min.", "r²SCAN+U single point, 4 runs (14 atoms): from 13 s (5×5×5 k-mesh, light settings) to 45 s (4×4×4 k-mesh, spin-polarised) on 4 vCPUs, summing to 1.9 min.", "r²SCAN+U single point, 13 runs (spin-polarised): from 9 s (28 atoms, 18 k-points, light settings) to 40 s (14 atoms, 6×6×6 k-mesh) on 16 vCPUs, summing to 3.8 min.", "r²SCAN+U relaxation, 4 runs (spin-polarised): from 23 s (14 atoms, 6×6×6 k-mesh, 2 steps) to 83 s (28 atoms, 108 k-points, 7 steps) on 16 vCPUs, summing to 3.1 min.", "r²SCAN+U relaxation (14 atoms, 5×5×5 k-mesh, spin-polarised, 22 steps): 6.3 min on 4 vCPUs (Intel Xeon 6975P-C).", "r²SCAN+U single point with band energies, 3 runs (28 atoms, 108 k-points, spin-polarised): from 43 s (bands at 15 k-points) to 94 s (bands at 239 k-points) on 16 vCPUs, summing to 3.2 min.", "The learned potential PET-OMat, first guess at the structure, which DFT may not use (28 atoms): 16 s on 4 vCPUs (AMD EPYC).", "r²SCAN+U single point, 25 runs (spin-polarised): from 7 s (28 atoms, 36 k-points, light settings) to 9.9 min (56 atoms, 96 k-points) on 16 vCPUs, summing to 15 min.", "r²SCAN+U single point, 4 runs (28 atoms, light settings): from 15 s (36 k-points) to 37 s (36 k-points, spin-polarised) on 4 vCPUs (Intel Xeon), summing to 1.7 min.", "r²SCAN+U relaxation, 8 runs (spin-polarised): from 18 s (28 atoms, 150 k-points, 2 steps) to 5.5 min (56 atoms, 36 k-points, 7 steps) on 16 vCPUs (AMD EPYC), summing to 8.6 min.", "r²SCAN+U single point with band energies, 5 runs (spin-polarised): from 12 s (28 atoms, 150 k-points, bands at 19 k-points) to 12 min (56 atoms, 96 k-points, bands at 97 k-points) on 16 vCPUs (AMD EPYC), summing to 21 min.", "The learned potential PET-OMat, relaxations of the shaken end members, with the choice of their supercell (56 atoms): 49 s on 4 vCPUs (AMD EPYC).", "icet and the learned potential PET-OMat, search for a special quasirandom structure, and its relaxation to start DFT from (56 atoms): 53 s on 4 vCPUs (AMD EPYC).", "HSE06 single point (56 atoms, 18 k-points, spin-polarised): 26 min on 32 vCPUs (AMD EPYC).", "PBEsol+U single point, 2 runs (56 atoms, 8 k-points, spin-polarised): 18 to 23 s each on 16 vCPUs (AMD EPYC).", "PBEsol+U search for the lowest filling of the orbitals (56 atoms, 8 k-points, spin-polarised, light settings): 8.9 min on 16 vCPUs (AMD EPYC).", "HSE06 single point (56 atoms, 18 k-points, spin-polarised): 4.2 min on 32 vCPUs (Intel Xeon).", "Together these used 35 vCPU-hours.", "Its runs, timed or not, include those on its pure end members."]}}